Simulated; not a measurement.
{"material": "amorphous SiO₂/largely crystalline HfO₂ with an oxide layer of 75% Sr and 25% Nd", "family": "dipole layers between amorphous silica and largely crystalline hafnia", "design": {"dopant": "Nd", "codopant": "Sr", "share": 75}, "added_cations_1e14_per_cm2": {"Nd": 1.81, "Sr": 5.44}, "method": "Learned potentials made this structure. NEP89 quenched the two films, and PET-MAD relaxed them, and then, with every mass set to 25 u, melted the middle of the stack at 5000 K, held it at 3200 K for 4.5 ps, cooled it to 1400 K in 9 ps and then to 100 K, and relaxed it. r²SCAN in our DFT code at 500 eV (PAW, Γ point, dipole correction) then relaxed it for up to 12 steps, towards 0.12 eV/Å. Atoms tagged 0 stayed where the potentials put them, and those tagged 2 moved as one body. The undoped stacks' and crystalline oxides' values were calculated beforehand in our DFT code, with the same PAW files. A threshold shift is the vacuum step of a blank, which is the same stack with a layer of HfO₂, less this stack's. The learned potential is poor for open 4f shells, so it melted La in place of Nd, and only the DFT relaxation tells the two apart. There Nd is trivalent, with its 4f electrons held in the core, so their levels are left out of the gap.", "check_against_measurements": "This method missed its check: for six elements, differences between mean shifts were 0.32 V off, where 0.25 was allowed and predicting no change gives 0.44. That supports a large change's direction, and not its size. The other quantities are unchecked. No measured shift was compared for Nd. Measured with Sr alone, in other stacks: the most negative of five caps of unknown dose (Kirsch et al., Applied Physics Letters, 2008), whose shifts were 0.25 to 0.6 V in size (Sivasubramani et al., VLSI Symposium 2007).", "limits": "There is no silicon channel, gate metal or fixed charge, and the layer was put at the interface by hand. The potentials have no explicit long-range electrostatics. PET-MAD's energies favour large dipoles more than r²SCAN's do, so it probably exaggerates differences between layers. The slab's free faces can set its gap. The melt's height is fixed by an assumed volume for each oxide, which the added thickness mostly repeats.", "note": "This is one small glass. Its step scatters from glass to glass by 0.6 to 1.2 V, depending on the layer, so only the mean of many is a prediction. A state's shares are as our DFT code divides it among the atoms, and another division would give other shares.", "caution": "Some of these results are doubtful; see the notes after them.", "zero_of_the_shifts": "The blank only adds HfO₂ to HfO₂, which should shift nothing, yet its vacuum step lies 0.26 ± 0.05 V from that of the stack with no layer, for an unknown cause. So the zero of these shifts is unsure by about that much, and those from the blank were mostly more negative than the measured ones.", "threshold_shift_of_all_cells_V": {"mean": -0.955, "standard_error": 0.083, "cells": 128, "mean_from_the_stack_with_no_layer": -0.69}, "r2SCAN": {"vacuum_step_hafnia_less_silica_eV": -1.419, "slab_gap_eV": 3.709, "highest_filled_state_shares": {"O": 0.94, "Si": 0.04, "Hf": 0.0, "Sr": 0.01, "Nd": 0.0}, "lowest_empty_state_shares": {"O": 0.39, "Si": 0.0, "Hf": 0.61, "Sr": 0.0, "Nd": 0.0}, "threshold_shift_V": 0.05, "largest_force_left_eV_per_angstrom": 0.102, "dopants": {"Nd": {"effective_coordination_number": 5.59, "oxygen_bond_angstrom": 2.382, "share_of_its_oxygens_on_Si": 0.33, "share_of_its_oxygens_on_Hf": 0.67}, "Sr": {"effective_coordination_number": 5.04, "oxygen_bond_angstrom": 2.539, "share_of_its_oxygens_on_Si": 0.77, "share_of_its_oxygens_on_Hf": 0.31}}, "Si_O_Si_bridges": 41, "oxygens_on_one_Si": 15, "O_O_bonds": 0}, "structure_from_the_learned_potentials": {"cell_angstrom": [10.5, 10.5, 29.0], "elements": "O O Si O O O O Si Si O O Si O O O Si O O Si Si Si O O Si O O O Si O O Si Si O O O O O Si Si O O O Si Si O O Si O O Si O O O O O O O O O Si O Si Si O O O O Si Si O O Si Hf O O O Hf Hf O O O Hf O Hf O Hf Hf O O Hf Hf O O O O Hf O O O O Hf Hf O Hf Hf O O O O O O O O O Hf Hf Hf Hf O O O O O Hf O O Hf O O O O Hf O O O Hf Hf O O O Hf O O O O Sr Sr Nd O O O O Nd Sr Sr Sr O O Sr O O", "tags": "10001011101011000110110111110011001110110101000100010101111001010000100011221212111121222222212221121212211211221112122212211111111212221122122111111111111111111", "positions_angstrom": [[10.227, 3.177, 9.629], [0.514, 7.755, 7.927], [7.578, 5.099, 5.966], [5.448, 2.96, 7.32], [9.77, 1.082, 11.19], [6.96, 9.418, 5.749], [0.854, 5.844, 14.19], [9.569, 4.439, 10.472], [2.816, 0.43, 9.403], [1.35, 4.02, 5.381], [10.031, 10.011, 13.219], [0.034, 3.964, 6.366], [1.424, 1.177, 9.771], [3.636, 10.346, 10.659], [3.249, 5.728, 5.612], [6.077, 6.374, 8.22], [7.47, 6.648, 5.392], [9.908, 5.882, 9.703], [10.372, 1.569, 9.763], [3.808, 7.034, 6.376], [4.195, 3.551, 11.414], [8.063, 4.051, 10.777], [5.039, 7.69, 5.547], [6.353, 7.746, 13.918], [3.494, 3.043, 12.976], [7.588, 8.778, 14.037], [6.264, 10.31, 11.521], [5.48, 6.192, 11.311], [6.71, 7.757, 7.653], [0.316, 5.029, 7.557], [4.821, 0.426, 11.654], [0.21, 5.984, 12.73], [4.504, 6.445, 7.75], [2.979, 3.756, 7.453], [9.382, 1.988, 13.673], [10.334, 4.564, 11.949], [1.439, 6.677, 11.807], [4.164, 3.02, 8.277], [9.299, 3.809, 16.716], [9.358, 6.83, 12.818], [4.05, 3.232, 5.129], [2.013, 6.188, 9.304], [5.555, 2.891, 5.714], [10.328, 1.025, 12.79], [9.461, 0.794, 8.56], [3.743, 1.508, 8.685], [9.966, 0.881, 7.03], [4.986, 2.048, 11.324], [0.534, 10.145, 6.718], [2.902, 4.169, 5.862], [2.411, 9.718, 8.457], [6.173, 6.321, 9.843], [6.595, 4.036, 5.202], [5.35, 4.67, 11.917], [0.008, 2.388, 6.754], [3.985, 0.384, 13.086], [6.399, 7.03, 12.377], [2.785, 4.43, 11.138], [3.944, 6.783, 11.19], [0.559, 6.25, 8.568], [9.084, 4.483, 5.8], [2.966, 1.601, 13.519], [1.488, 8.949, 7.371], [4.615, 3.725, 9.658], [8.576, 0.774, 6.22], [6.12, 1.372, 5.539], [6.996, 5.216, 7.501], [7.029, 0.372, 6.475], [2.552, 5.981, 10.813], [2.605, 8.134, 6.486], [6.599, 0.377, 8.099], [6.583, 7.89, 6.028], [4.056, 3.885, 19.615], [5.342, 8.889, 19.805], [6.446, 5.551, 23.863], [1.527, 0.303, 22.057], [7.049, 2.015, 17.959], [2.638, 9.05, 22.339], [2.881, 9.056, 20.181], [9.304, 3.801, 21.858], [8.087, 5.594, 20.226], [1.532, 5.569, 18.419], [6.445, 6.722, 15.188], [9.567, 3.631, 19.82], [4.004, 2.053, 23.827], [4.354, 0.335, 16.26], [0.052, 0.299, 23.444], [4.057, 0.304, 21.863], [9.253, 2.052, 23.818], [2.641, 2.052, 22.348], [7.888, 5.55, 22.335], [9.251, 5.555, 23.814], [6.448, 9.046, 23.863], [5.828, 3.622, 18.532], [1.195, 2.051, 23.871], [5.303, 0.297, 23.448], [4.055, 3.8, 21.864], [0.023, 9.18, 19.521], [8.849, 2.239, 16.651], [6.774, 3.798, 22.056], [4.652, 7.511, 16.115], [5.301, 7.298, 23.441], [0.177, 7.052, 17.911], [5.302, 3.799, 23.449], [7.89, 2.05, 22.341], [0.11, 5.402, 19.855], [2.983, 4.204, 17.968], [1.524, 3.801, 22.058], [5.468, 6.971, 17.979], [8.097, 9.059, 20.221], [9.302, 7.299, 21.852], [6.774, 0.299, 22.054], [2.772, 5.538, 20.182], [10.245, 9.326, 16.076], [9.401, 0.322, 19.76], [0.049, 3.8, 23.447], [6.806, 9.1, 18.491], [2.638, 5.552, 22.341], [1.194, 5.553, 23.865], [9.306, 0.304, 21.856], [5.791, 9.361, 16.741], [4.052, 7.298, 21.857], [6.447, 2.047, 23.867], [4.096, 7.278, 19.699], [3.33, 2.068, 20.187], [8.07, 2.122, 20.12], [4.116, 0.199, 19.769], [8.357, 4.106, 18.122], [0.076, 1.966, 19.535], [2.834, 7.181, 18.106], [3.072, 1.602, 15.14], [0.049, 7.3, 23.439], [7.979, 7.33, 18.241], [1.521, 7.301, 22.047], [4.004, 9.048, 23.814], [7.888, 9.049, 22.333], [6.768, 5.532, 18.719], [8.224, 0.127, 18.074], [6.772, 7.3, 22.046], [1.196, 9.047, 23.863], [9.502, 7.334, 19.611], [9.253, 9.051, 23.809], [4.003, 5.553, 23.819], [0.314, 4.197, 17.214], [3.404, 6.286, 15.354], [6.898, 2.007, 9.655], [8.352, 8.87, 11.74], [1.45, 9.129, 17.601], [5.896, 0.683, 18.971], [3.246, 9.111, 15.918], [4.888, 8.357, 14.119], [5.307, 5.581, 20.066], [8.698, 0.153, 15.279], [8.043, 4.087, 13.274], [2.537, 8.031, 13.738], [2.376, 4.209, 15.315], [6.034, 1.548, 16.335], [3.32, 0.386, 17.912], [9.258, 7.069, 15.475], [1.441, 1.366, 12.955], [8.77, 4.683, 15.506]]}, "structure_after_r2SCAN": {"cell_angstrom": [10.5, 10.5, 29.0], "elements": "O O Si O O O O Si Si O O Si O O O Si O O Si Si Si O O Si O O O Si O O Si Si O O O O O Si Si O O O Si Si O O Si O O Si O O O O O O O O O Si O Si Si O O O O Si Si O O Si Hf O O O Hf Hf O O O Hf O Hf O Hf Hf O O Hf Hf O O O O Hf O O O O Hf Hf O Hf Hf O O O O O O O O O Hf Hf Hf Hf O O O O O Hf O O Hf O O O O Hf O O O Hf Hf O O O Hf O O O O Sr Sr Nd O O O O Nd Sr Sr Sr O O Sr O O", "tags": "10001011101011000110110111110011001110110101000100010101111001010000100011221212111121222222212221121212211211221112122212211111111212221122122111111111111111111", "positions_angstrom": [[10.252, 3.202, 9.597], [0.514, 7.755, 7.927], [7.578, 5.099, 5.966], [5.448, 2.96, 7.32], [9.614, 1.122, 11.101], [6.96, 9.418, 5.749], [0.494, 5.934, 14.147], [9.502, 4.436, 10.393], [2.788, 0.445, 9.398], [1.35, 4.02, 5.381], [9.92, 10.004, 13.101], [0.034, 3.964, 6.366], [1.388, 1.172, 9.765], [3.553, 10.377, 10.698], [3.249, 5.728, 5.612], [6.077, 6.374, 8.22], [7.47, 6.648, 5.392], [9.887, 5.884, 9.67], [10.345, 1.596, 9.734], [3.808, 7.034, 6.376], [4.114, 3.595, 11.377], [7.986, 4.018, 10.595], [5.039, 7.69, 5.547], [6.091, 7.884, 13.802], [3.344, 3.128, 12.911], [7.355, 8.884, 13.953], [6.153, 10.399, 11.59], [5.375, 6.237, 11.271], [6.71, 7.757, 7.653], [0.316, 5.029, 7.557], [4.698, 0.49, 11.717], [-0.009, 6.02, 12.637], [4.504, 6.445, 7.75], [2.979, 3.756, 7.453], [9.149, 1.949, 13.565], [10.154, 4.563, 11.918], [1.312, 6.624, 11.758], [4.164, 3.02, 8.277], [8.794, 3.88, 16.444], [9.186, 6.929, 12.565], [4.05, 3.232, 5.129], [2.011, 6.226, 9.266], [5.555, 2.891, 5.714], [10.149, 1.033, 12.689], [9.461, 0.794, 8.56], [3.743, 1.508, 8.685], [9.966, 0.881, 7.03], [4.891, 2.092, 11.357], [0.534, 10.145, 6.718], [2.902, 4.169, 5.862], [2.411, 9.718, 8.457], [6.131, 6.327, 9.837], [6.595, 4.036, 5.202], [5.258, 4.72, 11.9], [0.008, 2.388, 6.754], [3.79, 0.501, 13.118], [6.262, 7.121, 12.308], [2.7, 4.426, 11.034], [3.842, 6.805, 11.136], [0.559, 6.25, 8.568], [9.084, 4.483, 5.8], [2.716, 1.721, 13.409], [1.488, 8.949, 7.371], [4.601, 3.731, 9.652], [8.576, 0.774, 6.22], [6.12, 1.372, 5.539], [6.996, 5.216, 7.501], [7.029, 0.372, 6.475], [2.468, 5.984, 10.788], [2.605, 8.134, 6.486], [6.599, 0.377, 8.099], [6.583, 7.89, 6.028], [3.533, 3.973, 19.294], [4.798, 9.002, 19.511], [5.87, 5.652, 23.524], [0.951, 0.404, 21.718], [6.523, 2.114, 17.627], [2.062, 9.151, 22.0], [2.32, 9.14, 19.821], [8.728, 3.902, 21.52], [7.533, 5.676, 19.894], [0.994, 5.644, 18.153], [6.107, 6.869, 15.073], [9.018, 3.741, 19.485], [3.427, 2.154, 23.489], [3.891, 0.407, 16.028], [-0.525, 0.4, 23.106], [3.481, 0.405, 21.524], [8.676, 2.154, 23.48], [2.065, 2.154, 22.009], [7.312, 5.651, 21.997], [8.674, 5.656, 23.476], [5.871, 9.147, 23.525], [5.283, 3.717, 18.215], [0.618, 2.152, 23.532], [4.726, 0.398, 23.109], [3.478, 3.901, 21.525], [-0.516, 9.291, 19.198], [8.342, 2.317, 16.356], [6.197, 3.899, 21.718], [4.232, 7.608, 15.826], [4.725, 7.399, 23.103], [-0.311, 7.133, 17.637], [4.726, 3.9, 23.11], [7.313, 2.151, 22.002], [-0.436, 5.509, 19.592], [2.472, 4.311, 17.655], [0.948, 3.902, 21.719], [4.976, 7.126, 17.724], [7.552, 9.176, 19.896], [8.725, 7.4, 21.513], [6.198, 0.4, 21.715], [2.229, 5.635, 19.865], [9.912, 9.426, 15.921], [8.865, 0.427, 19.423], [-0.527, 3.902, 23.108], [6.277, 9.178, 18.189], [2.062, 5.653, 22.003], [0.617, 5.654, 23.526], [8.729, 0.405, 21.518], [5.334, 9.471, 16.434], [3.476, 7.399, 21.519], [5.87, 2.148, 23.529], [3.572, 7.376, 19.378], [2.786, 2.167, 19.852], [7.512, 2.223, 19.77], [3.577, 0.293, 19.448], [7.785, 4.197, 17.784], [-0.474, 2.07, 19.264], [2.343, 7.218, 17.759], [2.629, 1.74, 15.016], [-0.527, 7.401, 23.1], [7.482, 7.432, 17.932], [0.944, 7.402, 21.708], [3.428, 9.15, 23.475], [7.312, 9.15, 21.995], [6.228, 5.625, 18.402], [7.688, 0.217, 17.73], [6.196, 7.401, 21.707], [0.619, 9.148, 23.525], [8.978, 7.445, 19.299], [8.677, 9.152, 23.47], [3.426, 5.654, 23.48], [-0.235, 4.231, 17.072], [3.12, 6.37, 14.926], [6.842, 1.932, 9.718], [8.19, 8.908, 11.638], [1.052, 9.158, 17.405], [5.332, 0.778, 18.6], [2.805, 9.179, 15.638], [4.61, 8.492, 13.864], [4.767, 5.675, 19.748], [8.408, 0.224, 15.096], [7.742, 4.012, 13.046], [2.201, 8.26, 13.461], [2.08, 4.315, 15.13], [5.526, 1.674, 16.006], [2.748, 0.428, 17.626], [8.931, 7.158, 15.293], [1.245, 1.455, 12.753], [8.37, 4.76, 15.206]]}, "notes_on_the_results": {"known_limit": "Where our DFT code holds a lanthanide's 4f shell in the core, it uses pslibrary's PAW files with an added f projector. That projector was set by agreement with VASP, so a repeat in VASP isn't wholly independent. "}, "run_times": ["melt and quench of 2 cells with the learned potential PET-MAD, 64 runs (161 atoms): 1,930 to 5,712 s each on 4 vCPUs (AMD EPYC, Intel Xeon).", "r²SCAN relaxation in our DFT code, 128 runs (161 atoms): 146 to 1,354 s each on 16 vCPUs (AMD EPYC, Intel Xeon).", "HSE06 single point in our DFT code, 4 runs (161 atoms): 535 to 1,103 s each on 16 vCPUs (AMD EPYC, Intel Xeon)."]}